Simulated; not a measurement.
{"formula": "C6H10N3O11P2Tb", "space_group": "C2/c", "property": "band gap", "method": {"name": "HSE06, without phonons or spin–orbit coupling", "program": "our DFT code", "known_error": "In our tests on crystals other than halides to which it gave 4 to 6 eV, HSE06 missed 14 measured band gaps by 0.4 eV on average, nearly always too narrow, and 28 edges of absorption by as much, either way."}, "notes": ["The nitrate ion also absorbs light near 4.1 eV, by an excitation within the ion, which a band gap leaves out (in water at 303 nm: Holliman et al., 2017, Sci. Rep. 7, 11105).", "Real 4f levels can lie within the gap, and absorb light below it.", "Coordinates of k are in the reciprocal axes of the conventional cell.", "The remaining notes are on the crystal's structure and ground state.", "Tb is calculated as trivalent, with its 4f electrons held in the core, so their moment and levels are left out. Its PAW file is pslibrary's, regenerated with an added f projector that was set by agreement with VASP."], "structure": {"cell": {"a": 13.523, "b": 10.637, "c": 9.899, "beta": 107.71}, "sites": [["Tb", "4e", 0, 0.1369, 0.25], ["C", "8f", 0.141, 0.2368, 0.9259], ["C", "8f", 0.1776, 0.2549, 0.6963], ["C", "8f", 0.1821, 0.2361, 0.0841], ["P", "8f", 0.1529, 0.0985, 0.6188], ["O", "4e", 0, 0.5364, 0.25], ["O", "8f", 0.063, 0.3589, 0.3481], ["O", "8f", 0.0768, 0.0323, 0.677], ["O", "8f", 0.1178, 0.2233, 0.15], ["O", "8f", 0.1252, 0.1134, 0.4605], ["O", "8f", 0.2392, 0.4729, 0.3227], ["N", "4e", 0, 0.4209, 0.25], ["N", "8f", 0.2172, 0.2501, 0.8507], ["H", "8f", 0.086, 0.3151, 0.8965], ["H", "8f", 0.0969, 0.1496, 0.8936], ["H", "8f", 0.106, 0.31, 0.6655], ["H", "8f", 0.1833, 0.4345, 0.3528], ["H", "8f", 0.2341, 0.3029, 0.656]], "relaxed_in": "r²SCAN+rVV10", "starting_structure": "a measured one from the Crystallography Open Database"}, "values": {"band_gap_eV": 4.92, "gap_type": "indirect, but nearly direct", "valence_top_at": "Γ", "conduction_bottom_at": "zone-boundary point k = (1, 0, 0)", "least_direct_gap_eV": 4.94, "least_direct_gap_at": "zone-boundary point k = (1, 0, 0)"}, "ground_state": {"method": "r²SCAN+rVV10", "program": "our DFT code", "energy_above_hull_meV_per_atom": 304, "band_gap_eV": 3.76, "magnetic_order_without_4f_moments": "none"}, "notes_on_the_results": {"notes": ["The remaining notes are on the crystal's structure and ground state.", "Tb's filled 4f level can really lie above the anions' bands, and narrow the gap greatly. Tb₂O₃'s measured optical gap is 3.8 eV (quoted by Gillen et al., arXiv:1208.0503), while in our test HSE06 gave 5.1 with Tb's 4f shell frozen."]}, "run_times": {"this_property": ["Our DFT code, HSE06 single point with band energies (66 atoms, 9 k-points, bands at 6 k-points): 7.9 min on 16 vCPUs (AMD EPYC)."]}}